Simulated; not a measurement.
{"formula": "Li2MnGeSe4", "space_group": "Pmn2_1", "property": "effective masses", "method": {"name": "r²SCAN without spin–orbit coupling or phonons, as the bare bands' conductivity masses, averaged over each edge's carriers at 300 K", "program": "The DFT code and BoltzTraP2 26.3.1", "known_error": "We have no test on magnets, whose masses depend strongly on the functional."}, "notes": ["A carrier's mass is the harmonic mean over directions.", "The distance to the next band is the least at one k-point, among the states within 0.1 eV of the edge.", "The masses are averaged over magnetic domains.", "The moments are held in their order, which a real crystal may have lost at 300 K. Another order, even of nearly the same energy, can halve or double a heavy mass.", "The remaining notes are on the crystal's structure and ground state.", "The crystal lies 5 meV per atom above another structure of this formula, one built by analogy with a form of Li₂ZnGeSe₄, in space group Pc.", "r²SCAN can choose the wrong magnetic order, or give one to a crystal that really has none."], "caution": "The crystal's structure or ground state is in some doubt; see the notes after the results.", "structure": {"cell": {"a": 8.031, "b": 7.179, "c": 6.662}, "sites": [["Li", "4b", 0.2458, 0.1721, 0], ["Mn", "2a", 0, 0.3498, 0.4944], ["Ge", "2a", 0, 0.6676, 0.9992], ["Se", "2a", 0, 0.3596, 0.877], ["Se", "2a", 0, 0.6761, 0.3543], ["Se", "4b", 0.2387, 0.8302, 0.8831]], "relaxed_in": "r²SCAN", "starting_structure": "a calculated one from the Alexandria database"}, "values": {"electron_mass_mₑ": 1.1, "electron_masses_by_direction_mₑ": {"along a": 0.63, "along c": 0.99, "along b": 5.2}, "electron_density_of_states_mass_mₑ": 2.3, "effective_density_of_conduction_states_at_300_K_per_cm3": 8.9e+19, "distance_to_the_next_conduction_band_of_its_spin_eV": 0.0, "hole_mass_mₑ": 2.2, "hole_masses_by_direction_mₑ": {"along c": 1.5, "along b": 2.5, "along a": 3.3}, "hole_density_of_states_mass_mₑ": 2.5, "effective_density_of_valence_states_at_300_K_per_cm3": 9.7e+19, "distance_to_the_next_valence_band_of_its_spin_eV": 0.0}, "ground_state": {"method": "r²SCAN", "program": "dft", "energy_above_hull_meV_per_atom": 5, "magnetic_order": "antiferromagnetic"}, "notes_on_the_results": {"notes": ["The magnetic cell is twice as large as the crystal's primitive cell. That folds the bands, so the next band can be the same one, brought from another wavevector.", "The remaining notes are on the crystal's structure and ground state.", "Without a U, the gap in r²SCAN of a compound with moments on an open d shell can be several times too narrow."]}, "run_times": {"this_property": ["r²SCAN single point with band energies, 7 runs (32 atoms, 54 k-points, spin-polarised): from 60 s (bands at 1 k-point) to 21 min (bands at 320 k-points) on 16 vCPUs, summing to 50 min.", "BoltzTraP2, band interpolation and Boltzmann transport (32 atoms, 22 bands, 582 irreducible k-points): 21 s on 4 vCPUs (AMD EPYC).", "Together these used 13 vCPU-hours."]}}